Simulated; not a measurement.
{"property": "binding of a point defect to a dislocation", "host": "AlAs", "host_structure": "zinc-blende", "dislocation": "30° Shockley partial", "burgers_vector": "1/6⟨112⟩, 2.32 Å long", "line": "⟨110⟩", "glide_plane": "{111}", "core": "Al core", "form": "glide set, with its core atoms paired along the line", "defect": "Sn in place of Al", "series": ["Substitutes for Al, and its vacancy, at the 30° Shockley partial (Al core) in AlAs, by defect", "Sn in place of Al at the dislocations of AlAs, by dislocation"], "definition": "The defect's energy in the perfect crystal less that at its best place found at the core, each over the same cell without it, so that a positive value means attraction. The defect is defined by the atoms added and removed, and may take any shape. The main value has the Fermi level at the middle of each method's own gap, and on each side the charge that HSE06 makes stable there, among those found. The cores' own bands keep their filling.", "cell": "A periodic cell of 576 atoms, 16.1 Å long along the line, has two straight dislocations of opposite sign, joined by a ribbon of intrinsic stacking fault. Each lies 19 Å from the nearest other, and the cell was strained to cancel its mean stress, except along the line. The two cores are chemically unlike, and can carry opposite charges, which shifts each one's electrostatic potential. One dislocation takes the defect.", "method": "Plane-wave PAW DFT in our DFT code, at 0 K, with no vibrations or spin–orbit coupling. Every run has a cutoff of 330 eV (the middle of its fade, and below the program's default for many elements), with our DFT code's larger frozen core for As, and Gaussian smearing of 0.01 eV. r²SCAN relaxed the structures, at its own lattice. The values in HSE06 and a dielectric-dependent r²SCAN hybrid (12.1% exact exchange, which is 1/ε∞ in r²SCAN) are single points on those. Each supercell's energy follows our DFT code's search for lower electronic states, magnetic ones included. The reference is a perfect supercell of 576 atoms with the same length along the line. Forces are under 0.02 eV/Å, at the k-point (¼, ¼, ¼). Charged cells have Kumagai and Oba's correction, with r²SCAN's static permittivity (a mean of 10.3), and the two cells are aligned by the potential at the atoms farthest from the cores. A charge counts only where our own test finds its carriers bound to the defect, and not spread through the cell or along a core. A carrier that only a hybrid's own relaxation would trap is missed.", "search": "At the core the learned potential PET-MAD made 62 relaxations, from unlike sites and from random leaps. At each charge of the main search another learned potential relaxed 42 starts. DFT relaxed 15 structures: the lowest of those and some sites picked for their strain or bonding, and at other charges its own lowest and some with a bond opened. The perfect crystal was searched likewise, with 7 in DFT.", "known_errors": "This kind of calculation missed its small check against measurements. In Si, r²SCAN binds neutral O 44% and neutral B 90% more strongly than measured, and neutral Au 53% more weakly, though measurements average over sites. A weaker check of sites, mostly against images of nitride alloys, passed with 9 of 10: in eight cases in GaN, AlN and diamond (four from one experiment) r²SCAN puts the solute on the observed side of the core, as its size alone would, and in GaN it picks the dislocation that gathers more Al, but not the one that gathers more Mg. Binding energies in other hosts, and the charge levels, are unchecked. In 15 repeats, a cell with 1.8 times the atoms changed r²SCAN's binding by 0.025 eV (3%) on average, and by up to 0.08 eV (20%) for a charged dopant in GaAs. In 5, a longer line changed it by 0.016 eV (1%) on average. In 29 random cases, two searches from different seeds, one twice as wide and neither with exchanges of atoms, gave main values within 0.05 eV in 25. For a vacancy and an interstitial in SiC they differed by 0.6 and 0.7 eV (19 and 66%). In 6 cases the energy at some charge differed by over 0.1 eV, so the other charges and the levels are less sure. On 67 bindings in 14 semiconductors, r²SCAN in VASP differed by 0.024 eV (2%) on average, and at most by 0.18 eV (43%), for Cu in InP. That leaves out five in which VASP ended in another spin state, and those in which it gave no value. In 58 tests of r²SCAN, PBEsol and RPBE on small cells, these settings gave forces within 0.5% of those at 600 eV with the default cores.", "doubts": ["A charged defect's binding here includes the electrostatic potential of a charged line, which depends on the distance to the other core, and in a real crystal on its screening."], "charge": {"at_the_core": 1, "in_the_perfect_crystal": 1}, "binding_energy_eV": {"r²SCAN": 1.03, "HSE06": 1.0, "dielectric-dependent r²SCAN hybrid": 1.06}, "agreement": "All find attraction. They span 0.06 eV, or 6% of their mean size.", "by_charge": {"+3": {"r²SCAN at the core": "3 As + 1 Al at 2.58–2.73 Å, 0.0 μB, but not stable while the clean core is neutral, so the core itself may hold these carriers", "r²SCAN in the perfect crystal": "not calculated"}, "+2": {"r²SCAN at the core": "3 As + 1 Al at 2.59–2.73 Å, 1.0 μB, but not stable while the clean core is neutral, so the core itself may hold these carriers", "r²SCAN in the perfect crystal": "not calculated"}, "+1": {"r²SCAN at the core": "3 As + 1 Al at 2.59–2.73 Å, 0.0 μB", "r²SCAN in the perfect crystal": "4 As at 2.60 Å, 0.0 μB", "binding_eV": {"r²SCAN": 1.03, "HSE06": 1.0}}, "0": {"r²SCAN at the core": "changes the other dislocation's bonds, probably by passing carriers to it", "r²SCAN in the perfect crystal": "4 As at 2.67–2.68 Å, 1.0 μB"}, "−1": {"r²SCAN at the core": "changes the other dislocation's bonds, probably by passing carriers to it", "r²SCAN in the perfect crystal": "3 As + 3 Al at 2.62–3.12 Å, 0.0 μB, and metastable, as freeing carriers to a band gains 0.22 eV"}}, "charge_levels": {"about": "Transitions between the charges that count, in eV above the perfect crystal's valence edge, so with no shallow, hydrogen-like ones. HSE06 has only the charges that r²SCAN makes stable, or nearly so, in or near its gap, at the core or in the crystal. The core's are given only within the window in which the clean core stays neutral, as judged by the clean array's bands and by opening a bond to trap two carriers.", "r²SCAN": {"crystal's_gap": 1.81, "in_the_perfect_crystal": "none found", "window": [0.69, 1.4], "at_the_core": "none found", "binding_eV_with_the_Fermi_level_at_the_window's_ends": [1.03, 1.03]}, "HSE06": {"crystal's_gap": 2.09, "in_the_perfect_crystal": "none found", "window": [0.86, 1.83], "at_the_core": "none found", "binding_eV_with_the_Fermi_level_at_the_window's_ends": [1.0, 1.0]}}, "by_place": {"about": "r²SCAN's binding at each unlike place that it relaxed, with the charge +1 there and in the perfect crystal.", "columns": ["x from the core's middle (Å)", "y", "the clean site's volume (% over the crystal's)", "nearest atoms", "binding (eV)"], "rows": [[0.1, 0.6, 0.9, "3 As + 1 Al at 2.59–2.73 Å", 1.03], [0.1, 0.6, 1.9, "3 As + 1 Al at 2.58–2.72 Å", 1.01], [0.1, 0.6, 0.9, "3 As + 1 Al at 2.58–2.72 Å", 1.01], [-1.0, 3.8, -4.9, "4 As at 2.58–2.60 Å", 0.23], [1.9, -2.9, 4.5, "4 As at 2.62–2.66 Å", 0.22], [-9.8, -9.5, 0.1, "4 As at 2.60–2.61 Å", 0.03, "between the dislocations"]]}, "structures_in_r²SCAN": {"about": "Of the main states. Atoms are given in Å from the guest, with z along the line, and at the core y normal to {111}. The crystal's nearest neighbours are 2.46 Å apart. A Löwdin charge depends on its basis, and suits only a comparison of the two places.", "clean_core": {"period_ang": 8.03, "in_8.03_ang_of_line": {"rings_of_3_4_5_or_7_atoms": {"5": 3}, "atoms_without_their_four_usual_neighbours": {"Al bonded to 1 Al and 3 As": 2}}, "shortest_and_longest_bonds_ang": {"Al–As": [2.41, 2.56], "Al–Al": [2.59, 2.59]}, "least_and_greatest_bond_angle_deg": [87, 128]}, "at_the_core": {"ang_from_the_core's_middle": 0.6, "side": "the extra half-plane's (compressed)", "clean_site's_Voronoi_volume_percent_over_the_crystal's": 0.9, "clean_site's_neighbours": {"Al": 1, "As": 3}, "electron's_potential_energy_at_the_clean_site_over_the_far_atoms'_eV": 0.92, "nearest_atoms": "3 As + 1 Al at 2.59–2.73 Å", "ang_off_its_site": 0.09, "host_atoms_that_moved_over_0.3_bonds": 0, "Lowdin_charge_e": 0.34, "moment_added_to_the_cell_muB": 0.0, "charge_correction_eV": 0.07, "atoms": ["Sn 0.00 0.00 0.00", "As 2.27 -1.15 0.46", "As 0.01 2.46 0.86", "As -2.11 -1.08 1.15", "Al -0.07 0.01 -2.72", "Al -3.35 -0.27 -0.86", "Al -1.16 3.21 -1.14", "Al 3.30 -0.28 -1.60", "As -2.21 -1.10 -2.88", "Al 2.34 3.12 0.68", "As -0.03 2.39 -3.16", "Al 1.83 -3.56 0.02", "Al 3.22 -0.21 2.54", "As -3.40 2.21 -0.98", "As 1.97 -1.05 -3.57", "Al -1.82 -3.51 1.53", "As 3.40 2.20 -1.36", "As -0.56 -4.25 -0.42", "Al -1.17 3.12 2.91"]}, "in_the_perfect_crystal": {"nearest_atoms": "4 As at 2.60 Å", "ang_off_its_site": 0.0, "host_atoms_that_moved_over_0.3_bonds": 0, "Lowdin_charge_e": 0.52, "moment_added_to_the_cell_muB": 0.0, "charge_correction_eV": 0.07, "atoms": ["Sn 0.00 0.00 0.00", "As 1.23 -0.87 -2.12", "As 1.23 -0.87 2.12", "As -2.45 -0.87 0.00", "As 0.00 2.60 0.00", "Al -0.02 0.02 -4.07", "Al -0.02 0.02 4.07", "Al -1.19 3.31 -2.05", "Al 3.54 0.02 -2.02", "Al -3.52 0.02 -2.05", "Al -3.52 0.02 2.05", "Al 3.54 0.02 2.02", "Al -1.19 3.31 2.05", "Al 1.17 -3.34 2.02", "Al 1.17 -3.34 -2.02", "Al -2.33 -3.34 0.00", "Al 2.38 3.31 0.00"]}}, "run_times": ["r²SCAN relaxation of the host alone in the dipole's cell, with a search for lower electronic states, in our DFT code (576 atoms): 28 s on one H100.", "a search of a defect's sites and shapes, with the learned potential PET-MAD, 2 runs (576 atoms): 227 to 276 s each on 16 vCPUs (AMD EPYC, Intel Xeon).", "r²SCAN relaxation of the defect in the dipole's cell, with a search for lower electronic states, in our DFT code, 15 runs (576 atoms): 28 to 148 s each on one H100.", "relaxations with a learned potential, and not DFT, 8 runs (576 atoms): 4 to 9 s each on one shared H100.", "r²SCAN relaxation of the host after the guest has left, in the dipole's cell, with a search for lower electronic states, in our DFT code (576 atoms): 43 s on one H100.", "HSE06 single point of the defect in the dipole's cell, with a search for lower electronic states, in our DFT code, 3 runs (576 atoms): 48 to 50 s each on one H100.", "HSE06 single point of the host alone in the dipole's cell, with a search for lower electronic states, in our DFT code (576 atoms): 48 s on one H100.", "r²SCAN relaxation of carriers that the clean core traps, in the dipole's cell, with a search for lower electronic states, in our DFT code, 2 runs (576 atoms): 27 to 141 s each on one H100.", "HSE06 single point of carriers that the clean core traps, in the dipole's cell, with a search for lower electronic states, in our DFT code (576 atoms): 49 s on one H100.", "dielectric-dependent r²SCAN hybrid single point of the defect in the dipole's cell, with a search for lower electronic states, in our DFT code (576 atoms): 71 s on one H100.", "dielectric-dependent r²SCAN hybrid single point of the host alone in the dipole's cell, with a search for lower electronic states, in our DFT code (576 atoms): 67 s on one H100.", "r²SCAN relaxation of the host alone in the perfect supercell, with a search for lower electronic states, in our DFT code (576 atoms): 24 s on one H100.", "r²SCAN relaxation of the defect in the perfect supercell, with a search for lower electronic states, in our DFT code, 7 runs (576 atoms): 28 to 77 s each on one H100.", "HSE06 single point of the defect in the perfect supercell, with a search for lower electronic states, in our DFT code, 3 runs (576 atoms): 49 to 55 s each on one H100.", "HSE06 single point of the host alone in the perfect supercell, with a search for lower electronic states, in our DFT code (576 atoms): 50 s on one H100.", "dielectric-dependent r²SCAN hybrid single point of the defect in the perfect supercell, with a search for lower electronic states, in our DFT code (576 atoms): 70 s on one H100.", "dielectric-dependent r²SCAN hybrid single point of the host alone in the perfect supercell, with a search for lower electronic states, in our DFT code (576 atoms): 72 s on one H100."]}